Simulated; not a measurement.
{"formula": "YN", "space_group": "Fm-3m", "property": "the gap and the moments in a hybrid functional", "method": {"name": "a hybrid functional, starting from the crystal as relaxed in r²SCAN", "program": "dft", "settings": {"hybrid": "r2SCANh"}, "run_in": "r²SCANh", "as_run": ["The DFT code calculated the crystal as relaxed in r²SCAN, with no atom moved, in r²SCANh, which has 10% exact exchange at every range, with the rest of exchange and correlation from r²SCAN."], "in_general": "Bands and any moments are made self-consistent in the hybrid from the ground state's magnetic order, with atoms held and without spin–orbit coupling. The less a crystal screens, the more exact exchange it needs. In our tests against 125 nonmagnetic solids' measured gaps, HSE06 was mostly nearer where PBE0 gave under 5 eV, which averaged 0.5 too wide. PBE0 was nearer above. Beyond 6.5 eV both fell short. The DFT code gives the levels and the moments, and our own scripts find the band edges among them."}, "notes": ["The DFT code calculated the crystal as relaxed in r²SCAN, with no atom moved, in r²SCANh, which has 10% exact exchange at every range, with the rest of exchange and correlation from r²SCAN."], "structure": {"cell": {"a": 4.896}, "sites": [["Y", "4a", 0, 0, 0], ["N", "4b", 0.5, 0.5, 0.5]], "relaxed_in": "r²SCAN", "starting_structure": "a measured one from the Crystallography Open Database"}, "values": {"band_gap_by_r²SCANh_in_eV": 1.14}, "notes_on_the_results": {"notes": ["Band gap (r²SCANh): 1.14 eV, indirect, from Γ to X. The least direct gap is 1.57 eV, at X. r²SCAN's own gap is 0.58 eV, and its least direct gap is 0.98 eV."]}, "run_times": {"this_calculation": ["r²SCANh single point (2 atoms, 8×8×8 k-mesh): 5 s on 16 vCPUs (AMD EPYC)."]}}